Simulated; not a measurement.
{"formula": "Rh2CuSn", "space_group": "Fm-3m", "property": "relaxed structure and ground state", "method": {"name": "r²SCAN0", "program": "dft", "in_general": "The crystal is relaxed with density functional theory in a plane-wave PAW code, using r²SCAN0, a hybrid of r²SCAN with a quarter of exact exchange, with spin. DFT starts from a learned potential's guess (PET-MAD or PET-OMat) where that lies near the starting structure, and from the starting structure too where the guess goes far. A few collinear magnetic orders are tried wherever a moment survives, and the relaxation keeps the starting symmetry unless such an order lowers it. All this is at 0 K, for perfectly ordered crystals, without zero-point energy, spin–orbit coupling, a Hubbard U or long-range dispersion forces. Here r²SCAN relaxes each crystal first and searches its magnetic orders. r²SCAN0 then relaxes it again on a coarser k-mesh, and its energy is corrected to the usual mesh by the change that r²SCAN shows between the two. In HSE06, where we tested it, that leaves an error of about 2 meV per atom in an insulator, and up to 20 in a metal. Where both functionals give a crystal no moments and a gap of over 0.15 eV, and r²SCAN shows that the coarser mesh displaces its structure, that is corrected in the same way."}, "notes": ["r²SCAN0 began from r²SCAN's result, and ran on a coarser k-mesh. Its energy is corrected to the usual mesh by the change that r²SCAN shows between the two, which in a metal leaves it uncertain by 5 to 20 meV per atom."], "structure": {"cell": {"a": 6.109}, "sites": [["Rh", "8c", 0.25, 0.25, 0.25], ["Cu", "4a", 0, 0, 0], ["Sn", "4b", 0.5, 0.5, 0.5]], "relaxed_in": "r²SCAN0", "starting_structure": "a measured one from the Crystallography Open Database", "before_relaxation": {"space_group": "Fm-3m", "cell": {"a": 6.146}, "sites": [["Rh", "8c", 0.25, 0.25, 0.25], ["Cu", "4a", 0, 0, 0], ["Sn", "4b", 0.5, 0.5, 0.5]]}}, "values": {"volume_Å3_per_atom": 14.25, "density_g_per_cm3": 11.31, "formation_energy_eV_per_atom": -0.595, "band_gap_eV": 0.0, "magnetic_order": "none"}, "measured": ["Measured at an unlisted temperature: a = 6.146 Å (Suits, Solid State Communications 18, 423, 1976; COD 1525353). The relaxed volume is 1.8% smaller."], "notes_on_the_results": {"notes": ["Relaxed Rh₂CuSn: space group Fm-3m, 4 atoms in the primitive cell, 14.25 Å³ per atom, 11.31 g/cm³", "Neighbours: Rh has 4 Sn at 2.65 Å, 4 Cu at 2.65 Å and 6 Rh at 3.05 Å. Cu has 8 Rh at 2.65 Å and 6 Sn at 3.05 Å. Sn has 8 Rh at 2.65 Å and 6 Cu at 3.05 Å.", "Formation energy: −0.595 eV per atom, from fcc Rh (space group Fm-3m), fcc Cu (space group Fm-3m) and grey Sn (space group Fd-3m).", "Magnetism: no moments. No lower state with moments came from a search in r²SCAN, or from a start with high spins in r²SCAN0.", "r²SCAN had relaxed the crystal to 14.56 Å³ per atom.", "Band gap (r²SCAN0): none, so it is a metal."]}, "run_times": {"this_calculation": ["r²SCAN single point, 6 runs (4 atoms): from 4 s (7×7×7 k-mesh) to 8 s (16×16×16 k-mesh) on 4 vCPUs, summing to 37 s.", "r²SCAN relaxation, 2 runs (4 atoms, 4 steps): 4 s (9×9×9 k-mesh) and 17 s (15×15×15 k-mesh) on 4 vCPUs (AMD EPYC).", "r²SCAN0 single point, 3 runs (4 atoms, 7×7×7 k-mesh): from 14 s to 50 s (spin-polarised) on 16 vCPUs (AMD EPYC), summing to 1.7 min.", "r²SCAN0 relaxation (4 atoms, 7×7×7 k-mesh, 5 steps): 75 s on 16 vCPUs (AMD EPYC).", "Together these used 51 vCPU-minutes."]}}